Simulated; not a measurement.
{"formula": "Pb5Ge3O11", "space_group": "P3", "property": "the elastic constants, and the bulk, shear and Young's moduli", "method": {"name": "small strains, starting from the crystal as relaxed in BLYP", "program": "our DFT code", "run_in": "BLYP", "as_run": ["Our DFT code strained the relaxed crystal, in BLYP."], "in_general": "The cell is strained slightly along each independent direction, its atoms are relaxed, and the elastic constants are read from the stresses, in the ground state's own method and magnetic order. The moduli are Hill's means for a dense polycrystal at 0 K. They say how a perfect crystal gives at first, and nothing of when it yields or breaks. Our DFT code, VASP or ABINIT gives the forces and stresses, and our own scripts fit the constants to them. Outside our DFT code they also relax the atoms, and they correct VASP's stress for its cutoff."}, "notes": ["Our DFT code strained the relaxed crystal, in BLYP."], "structure": {"cell": {"a": 10.641, "c": 11.186}, "sites": [["Pb", "1a", 0, 0, 0], ["Pb", "1a", 0, 0, 0.321], ["Pb", "1a", 0, 0, 0.6351], ["Pb", "1b", "1/3", "2/3", 0.3374], ["Pb", "1b", "1/3", "2/3", 0.6763], ["Pb", "1b", "1/3", "2/3", 0.9926], ["Pb", "3d", 0.3899, 0.0513, 0.513], ["Pb", "3d", 0.3985, 0.0678, 0.1353], ["Pb", "3d", 0.3997, 0.3318, 0.857], ["Ge", "3d", 0.0538, 0.7141, 0.1693], ["Ge", "3d", 0.0518, 0.3251, 0.8299], ["Ge", "3d", 0.0598, 0.7062, 0.4681], ["O", "3d", 0.0261, 0.6253, 0.3161], ["O", "3d", 0.0857, 0.8433, 0.8713], ["O", "3d", 0.1554, 0.5195, 0.8308], ["O", "3d", 0.1801, 0.4259, 0.1475], ["O", "3d", 0.1693, 0.1662, 0.4807], ["O", "3d", 0.1908, 0.1477, 0.1613], ["O", "3d", 0.2036, 0.4599, 0.4782], ["O", "3d", 0.2831, 0.0336, 0.691], ["O", "3d", 0.3612, 0.0954, 0.9361], ["O", "3d", 0.4323, 0.412, 0.0638], ["O", "3d", 0.4385, 0.4195, 0.5715]], "relaxed_in": "BLYP", "starting_structure": "a measured one from the Crystallography Open Database"}, "values": {"bulk_modulus_in_GPa": 26, "shear_modulus_in_GPa": 17, "Young's_modulus_in_GPa": 43}, "notes_on_the_results": {"notes": ["Elastic constants in GPa (atoms relaxed under strains of about 1%, x along a and y in the plane of a and b): C₁₁ = 55.7, C₁₂ = 20.5, C₁₃ = 8.6, C₃₃ = 50.0, C₄₄ = 15.0, C₁₄ = 0.3, C₁₅ = −1.3.", "A polycrystal, by Hill's mean: bulk modulus 26.0 GPa, shear modulus 17.5 GPa, Young's modulus 42.8 GPa, Poisson's ratio 0.23."]}, "run_times": {"this_calculation": ["Our DFT code, BLYP relaxation in a fixed cell for the elastic constants, 5 runs (57 atoms, 18 k-points): from 37 s (1 step) to 3.1 min (6 steps) on 16 vCPUs, summing to 9.9 min."]}}